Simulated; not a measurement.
{"formula": "SrAl2O4", "space_group": "P2_1", "property": "relaxed structure and ground state", "method": {"name": "r²SCAN", "program": "VASP 6.6.1", "in_general": "The crystal is relaxed with density functional theory in VASP, a plane-wave PAW code, using r²SCAN, a meta-GGA functional, with spin. DFT starts from a learned potential's guess (PET-MAD or PET-OMat) where that lies near the starting structure, and from the starting structure too where the guess goes far. A few collinear magnetic orders are tried wherever a moment survives, and the relaxation keeps the starting symmetry unless such an order lowers it. All this is at 0 K, for perfectly ordered crystals, without zero-point energy, spin–orbit coupling, a Hubbard U or long-range dispersion forces. VASP gives the energies, forces and stresses, and our own optimiser moves the atoms and the cell, with the stress corrected for the finite cutoff."}, "structure": {"cell": {"a": 5.164, "b": 8.807, "c": 8.448, "beta": 93.51}, "sites": [["Sr", "2a", 0.199, 0, 0.0301], ["Sr", "2a", 0.2518, 0.9927, 0.4897], ["Al", "2a", 0.1999, 0.3229, 0.32], ["Al", "2a", 0.2224, 0.3247, 0.7082], ["Al", "2a", 0.2712, 0.6546, 0.1999], ["Al", "2a", 0.2884, 0.6618, 0.8099], ["O", "2a", 0.0624, 0.1985, 0.8286], ["O", "2a", 0.0981, 0.8275, 0.7937], ["O", "2a", 0.1016, 0.5093, 0.7321], ["O", "2a", 0.1188, 0.2748, 0.5132], ["O", "2a", 0.3436, 0.5027, 0.3282], ["O", "2a", 0.3537, 0.6062, 0.0081], ["O", "2a", 0.4081, 0.1769, 0.2684], ["O", "2a", 0.4369, 0.8217, 0.2637]], "relaxed_in": "r²SCAN", "starting_structure": "a measured one from the Crystallography Open Database", "before_relaxation": {"space_group": "P2_1", "cell": {"a": 5.163, "b": 8.816, "c": 8.447, "beta": 93.42}, "sites": [["Sr", "2a", 0.202, 0, 0.0292], ["Sr", "2a", 0.2507, 0.9929, 0.4905], ["Al", "2a", 0.2025, 0.3222, 0.3191], ["Al", "2a", 0.2236, 0.3244, 0.7087], ["Al", "2a", 0.2713, 0.6535, 0.2003], ["Al", "2a", 0.2842, 0.6615, 0.8105], ["O", "2a", 0.064, 0.1959, 0.826], ["O", "2a", 0.094, 0.8239, 0.794], ["O", "2a", 0.102, 0.5089, 0.735], ["O", "2a", 0.124, 0.2739, 0.513], ["O", "2a", 0.345, 0.4999, 0.327], ["O", "2a", 0.349, 0.6049, 0.01], ["O", "2a", 0.411, 0.1769, 0.264], ["O", "2a", 0.436, 0.8189, 0.265]]}}, "values": {"volume_Å3_per_atom": 13.7, "density_g_per_cm3": 3.56, "formation_energy_eV_per_atom": -3.338, "cohesive_energy_eV_per_atom": 6.23, "band_gap_eV": 4.92, "least_direct_gap_eV": 5.01, "magnetic_order": "none"}, "measured": ["Measured at an unlisted temperature: a = 5.163 Å, b = 8.816 Å, c = 8.447 Å and β = 93.42° (Zeitschrift für anorganische und allgemeine Chemie, 1981; COD 2002284). The relaxed volume is 0.1% smaller. In the measured cell, the relaxed fractional coordinates put every atom within 0.05 Å of its measured place."], "notes_on_the_results": {"notes": ["Relaxed SrAl₂O₄: space group P2_1, 28 atoms in the primitive cell, 13.70 Å³ per atom, 3.56 g/cm³", "Neighbours: Sr1 has 8 O at 2.51 to 3.24 Å and 4 Al at 3.23 to 3.37 Å [2 more O at 3.57 to 3.63 Å]. Sr2 has 7 O (6 at 2.52 to 2.71 and 1 at 3.10 Å) [2 more O at 3.52 to 3.58 Å]. Al1, Al2, Al3 and Al4 have 4 O at 1.74 to 1.77 Å [AlO₄ tetrahedron, angles 102 to 115°]. O1, O2 and O6 have 2 Al at 1.75 to 1.77 Å (119 to 140° apart) and 2 Sr (1 at 2.51 to 2.54 and 1 at 3.00 to 3.24 Å). O3, O4, O7 and O8 have 2 Al at 1.74 to 1.77 Å (121 to 137° apart) and 2 Sr at 2.54 to 2.75 Å. O5 has 2 Al at 1.75 Å (126° apart) and 1 Sr at 2.52 Å. The shortest Al–Al distance is 3.04 Å and Sr–Sr 3.88 Å.", "Formation energy: −3.338 eV per atom, from fcc Sr (space group Fm-3m, ferromagnetic in r²SCAN, unlike the real metal; the moments lower it by about 8 meV per atom), fcc Al (space group Fm-3m) and O₂ molecules.", "Magnetism: no moments survive from a start with parallel spins.", "Band gap (r²SCAN): 4.92 eV, indirect, from the zone-boundary point k = (0.5, 0, 0) to Γ. The least direct gap is 5.01 eV, at Γ. Here k is in the reciprocal axes of the conventional cell."]}, "run_times": {"this_calculation": ["The learned potential PET-MAD, first guess at the structure, which DFT may not use (28 atoms): 14 s on 4 vCPUs (Intel Xeon).", "VASP, r²SCAN single point (28 atoms, 12 k-points, spin-polarised, light settings): 11 min on 4 vCPUs (AMD EPYC).", "VASP, r²SCAN single point (28 atoms, 54 k-points): 4.1 min on 16 vCPUs (AMD EPYC).", "The learned potential PET-OMat, finite-difference Hessian to precondition DFT's relaxation (28 atoms): 14 s on 4 vCPUs (Intel Xeon).", "VASP, r²SCAN relaxation (28 atoms, 12 k-points, 3 steps): 6.3 min on 16 vCPUs (AMD EPYC).", "VASP, r²SCAN single point with band energies (28 atoms, 24 k-points, bands at 97 k-points): 11 min on 16 vCPUs (AMD EPYC).", "Together these used 6.5 vCPU-hours."]}}